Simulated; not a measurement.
{"formula": "HfS2", "space_group": "R-3m", "property": "point defect", "of": {"defect": "P on S's site"}, "method": {"name": "DD-RSH-CAM supercell at one k-point, with the atoms held where r²SCAN+rVV10 left them after a search in PBEsol, and corrected for its size", "program": "VASP 6.6.1, with our DFT code for the band gap and the permittivities, and pydefect 0.10.1 for the correction", "known_error": "Four deep acceptors' levels were 0.4 to 1.2 eV deeper than measured."}, "notes": ["Charges from +3 to −1 were calculated, in a supercell of 48 atoms whose images lie 10.3 Å apart. There, at one mean-value k-point, away from Γ, VASP relaxed 15 defect structures with PBEsol, and then, with r²SCAN+rVV10, the best at each charge that the defect held. A relaxation stops, often at its first step in the second functional, once it is predicted to gain under 4 meV more in the first or 8 meV in the second, and that gain is counted. One that runs out of steps may have up to 50 meV left. The size correction (after Kumagai and Oba) uses a static permittivity of 5 to 36 by axis.", "Only the nearest neighbours are listed, so longer bonds may be left out.", "The remaining notes are on the crystal's structure and ground state.", "The gap in r²SCAN+rVV10 is typically 20 to 30% too narrow, by our tests."], "caution": "Some of these results are doubtful; see the notes after them.", "values": {"host_band_gap_eV": 2.03, "stable_charges": null, "transition_levels": [{"charges": "+3/0", "above_valence_band_eV": null, "below_conduction_band_eV": null}, {"charges": "0/-1", "above_valence_band_eV": 0.83, "below_conduction_band_eV": 1.2}]}, "structure": {"cell": {"a": 3.633, "c": 18.021}, "sites": [["Hf", "3a", 0, 0, 0], ["S", "6c", 0, 0, 0.2536]], "relaxed_in": "r²SCAN+rVV10", "starting_structure": "a calculated one from the Alexandria database"}, "ground_state": {"method": "r²SCAN+rVV10", "program": "our DFT code", "energy_above_hull_meV_per_atom": 7, "magnetic_order": "none"}, "notes_on_the_results": {"notes": ["VASP then ran DD-RSH-CAM on six of the defect's structures and on the perfect cell, with the atoms held. Those are the states that were stable in r²SCAN or might become so, and the hybrid hasn't tested any other charge. The valence-band top is the perfect cell's highest level, moved by r²SCAN's step from its k-point to the true top, and the gap of 2.0 eV is DD-RSH-CAM's by our DFT code. These values leave out spin–orbit coupling, which hardly changes the ground state's gap. DD-RSH-CAM's share of exact exchange falls from 100% at short range to 14% at long range, which is the inverse of the crystal's electronic permittivity, and is half way between at 0.4 Å. Where a band edge is made of d levels whose shell isn't full, DD-RSH-CAM's gap can be far too wide: by 1 to 3 eV in the monoxides from MnO to NiO (Liu et al., 2020, J. Phys.: Condens. Matter 32, 015502). In our tests it is 0.7 eV too wide in TiO₂, whose shell is empty, and in LiCoO₂, whose cobalt has no moment, it is 6.5 eV where HSE06 gives 4.2.", "The study in r²SCAN has these doubts. The closed shell at a charge of +1 came out unstable beside a stable open one, from whose structure it wasn't started. So a lower form or spin of it may have been missed, and its energy and levels aren't settled. That charge may be the lowest in mid-gap, so the energy there isn't settled. The hybrid ran only on its structures, so a level beside a charge of +1 isn't settled here either.", "As the Fermi level rises through the gap, the defect's charge seems to go from +3 to 0, then −1. (+3/0) isn't settled, and came out 0.77 eV above the valence-band top and 1.26 eV below the conduction-band bottom. It takes more than one electron at once (negative U), and there the charge +2 lies 0.31 eV higher and +1 lies 0.03 eV higher. (0/−1) lies 0.83 eV above the valence-band top and 1.20 eV below the conduction-band bottom.", "Counting from the valence-band top, the study from r²SCAN+rVV10's energies, in HSE06's gap of 1.8 eV, has (+3/0) at 0.43 eV; (0/−1) at 0.70 eV. That puts (+3/0) 1.35 eV and (0/−1) 1.08 eV below HSE06's conduction-band bottom. Not all of that study's levels are settled.", "At a charge of −1, it has 3 Hf at 2.51 Å, where S had 3 Hf at 2.54 Å. At a charge of 0, with one unpaired electron and 46% of the atoms' spin on one P, it has 3 Hf at 2.57 Å, where S had 3 Hf at 2.54 Å. At a charge of +3, it has 2 S at 2.11 to 2.21 Å and 2 Hf at 2.50 to 2.70 Å, where S had 3 Hf at 2.54 Å (of which 1 Hf is now 3.85 Å away), and lies 1.7 Å off the site, and one Hf atom has moved 1.3 Å away from the defect's site.", "The remaining notes are on the crystal's structure and ground state.", "The crystal lies 7 meV per atom above another structure of this formula, in space group P-3m1."]}, "run_times": {"this_property": ["Our DFT code, r²SCAN DFPT permittivity and Born charges with their ground state (3 atoms, 242 k-points, further k-points of its own for the field's response): 16 s on 4 vCPUs (AMD EPYC).", "Our DFT code, RPA@r²SCAN dielectric matrix at one q-point with its ground state (3 atoms, 16 k-points, 616 empty bands, 150 eV screening cutoff): 5 s on 4 vCPUs (AMD EPYC).", "Our DFT code, DD-RSH-CAM single point (3 atoms, 256 k-points): 21 s on 16 vCPUs (AMD EPYC).", "Our DFT code, DD-RSH-CAM's screened stand-in single point with band energies (3 atoms, 256 k-points, bands at 3 k-points): 23 s on 16 vCPUs (AMD EPYC).", "Our DFT code, r²SCAN single point, 2 runs (3 atoms): 3 s (196 k-points) and 4 s (500 k-points) on 4 vCPUs (AMD EPYC).", "Our DFT code, r²SCAN single point with band energies, 3 runs (3 atoms): from 5 s (196 k-points, bands at 16 k-points) to 6 s (196 k-points, bands at 99 k-points) on 4 vCPUs (AMD EPYC), summing to 16 s.", "Our DFT code, HSE06 single point with band energies (3 atoms, 256 k-points, bands at 3 k-points): 31 s on 16 vCPUs (AMD EPYC).", "Our DFT code, r²SCAN DFPT Γ-point phonons, permittivity and Born charges with their ground state (3 atoms, 242 k-points, further k-points of its own for the field's response): 21 s on 4 vCPUs (AMD EPYC).", "pydefect, finite-size charge corrections, 27 runs: 2 to 4 s each on 4 vCPUs, summing to 73 s.", "Its runs, timed or not, include those on the perfect crystal, and the semilocal search for the defect's structures."]}}